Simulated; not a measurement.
{"formula": "SrPt3O4", "space_group": "Pm-3n", "property": "relaxed structure and formation energy", "method": {"name": "r²SCAN", "program": "dft", "known_error": "On oxides and halides in our tests, it missed measured formation enthalpies by 0.07 eV per atom and volumes by 1% on average. Its competing phases and elements may have used any of our builds. Put on one zero, their energies agreed within 0.13 meV per atom in nine of ten, but about one magnetic run in fifty ended in another state."}, "notes": ["A learned potential took the relaxation's first steps, and DFT finished it. No distortion of lower symmetry was looked for, except any that an order of spins or orbitals brings, so the crystal may be unstable against one.", "The values with spin–orbit coupling rest on a further run, with no atom moved. All the others leave it out.", "The hull is built from a list of measured and predicted phases of these elements, in the same method. Most of those were relaxed by a learned potential and then loosely by DFT, which in a few left the potential's cell as it was.", "In our tests the cohesive energies of 22 transition metals missed by 0.4 eV per atom on average, and a compound carries its elements' errors in proportion.", "The states at the Fermi level are averaged over about 0.1 eV.", "The formation energy is relative to fcc Sr (ferromagnetic in r²SCAN, unlike the real metal; the moments lower that metal by about 8 meV per Sr atom), fcc Pt and O₂ molecules.", "Our list of phases has no other structure of this formula, so none was compared.", "The relaxed crystal is itself among the listed phases, one from the Materials Project."], "caution": "Some of these results are doubtful; see the notes after them.", "structure": {"cell": {"a": 5.872}, "sites": [["Sr", "2a", 0, 0, 0], ["Pt", "6c", 0.25, 0, 0.5], ["O", "8e", 0.25, 0.25, 0.25]], "relaxed_in": "r²SCAN", "before_relaxation": {"source": "a calculated one from the Materials Project", "space_group": "Pm-3n", "cell": {"a": 5.883}, "sites": [["Sr", "2a", 0, 0, 0], ["Pt", "6c", 0.25, 0, 0.5], ["O", "8e", 0.25, 0.25, 0.25]]}}, "values": {"formation_energy_eV_per_atom": -1.212, "energy_above_hull_meV_per_atom": 54, "cohesive_energy_eV_per_atom": 4.99, "band_gap_eV": 0.0, "states_at_fermi_level_per_eV_per_atom": 0.13, "unenhanced_sommerfeld_coefficient_mJ_per_K2_per_mol_of_atoms": 0.32, "density_g_per_cm3": 12.08, "volume_Å3_per_atom": 12.66, "magnetic_order": "none", "formation_energy_with_spin_orbit_eV_per_atom": -1.205, "band_gap_with_spin_orbit_eV": 0.0, "states_at_fermi_level_with_spin_orbit_per_eV_per_atom": 0.13, "dimensions_of_bonding": 3, "is_polar": false, "nearest_neighbours_Å": {"Pt–O": 2.08, "Sr–O": 2.54}, "neighbours": {"Sr": "8 O at 2.54 Å [SrO₈ cube]", "Pt": "4 O at 2.08 Å and 2 Pt at 2.94 Å [PtO₄ square]", "O": "3 Pt at 2.08 Å and 2 Sr at 2.54 Å"}, "shortest_distances_of_other_pairs_Å": {"Sr–Pt": 3.28}, "lowest_mixture_of_other_formulas": [{"formula": "SrPt2O4", "space_group": "P-1", "share_of_atoms": 0.875, "formation_energy_eV_per_atom": -1.447, "structure_is_by_analogy": true}, {"formula": "Pt", "share_of_atoms": 0.125}], "energy_above_that_mixture_meV_per_atom": 54}, "notes_on_the_results": {"notes": ["Through its 8 O, Sr shares edges with 12 Pt, and corners with 8 Sr. Through its 4 O, Pt shares edges with 4 Sr, and corners with 8 Pt (Pt–O–Pt 120°).", "No lower state came from starting with parallel or opposed spins.", "It has no gap, as the valence and conduction bands overlap, by at least 0.31 eV.", "With spin–orbit coupling it has no gap, as the valence and conduction bands overlap by at least 0.22 eV. Without it there is none, as they overlap by at least 0.31 eV. The two overlaps come from different k-points, so a change in them needn't all be the coupling's.", "Its bands, in r²SCAN, touch or overlap only slightly, and that functional can close a real gap."]}, "run_times": {"relaxation_and_ground_state": ["The learned potential PET-MAD, first guess at the structure, which DFT may not use (16 atoms): 11 s on 4 vCPUs (Intel Xeon).", "r²SCAN single point, 9 runs (16 atoms): from 8 s (5×5×5 k-mesh, light settings) to 27 s (5×5×5 k-mesh, spin-polarised, light settings) on 4 vCPUs (Intel Xeon), summing to 2.0 min.", "r²SCAN single point, 3 runs (32 atoms, spin-polarised, light settings): from 11 s (4×4×4 k-mesh) to 19 s (54 k-points) on 16 vCPUs (Intel Xeon), summing to 41 s.", "r²SCAN relaxation (16 atoms, 256 k-points, 4 steps): 6 s on 16 vCPUs (Intel Xeon).", "r²SCAN single point with band energies, 2 runs (16 atoms, 256 k-points): 9 s (bands at 147 k-points) and 11 s (bands at 72 k-points) on 16 vCPUs.", "r²SCAN single point with band energies, 2 runs (16 atoms, 256 k-points): 13 s (bands at 12 k-points) and 15 s (bands at 14 k-points) on 4 vCPUs (Intel Xeon).", "r²SCAN single point with density of states (16 atoms, 5×5×5 k-mesh, 10×10×10 k-mesh for the density of states): 24 s on 4 vCPUs (Intel Xeon).", "r²SCAN+SOC single point with density of states (16 atoms, 5×5×5 k-mesh, 10×10×10 k-mesh for the density of states): 32 s on 16 vCPUs (Intel Xeon).", "r²SCAN+SOC single point with band energies, 2 runs (16 atoms, 5×5×5 k-mesh, bands at 10 k-points): 7 to 12 s each on 16 vCPUs (Intel Xeon).", "Together these used 44 vCPU-minutes."]}}